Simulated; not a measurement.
{"subject": "Diffusion of one Cu adatom on one layer of pseudomorphic Nb on W(110)", "series": ["Adatoms on one layer of pseudomorphic Nb on W(110), in which the adatom changes", "Cu adatoms on W(110), with a pseudomorphic cap beneath them, in which the cap changes"], "substrate": "The cell has Nb₁₆W₄₈ and one adatom, in 10.95 × 10.95 Å at 109°, and is 22.2 Å high. It was cut from the bcc crystal (a = 3.162 Å in r²SCAN+rVV10), with close-packed rows along x, and its lowest 32 atoms are held. The added element's arrangement is a chosen model, begun on the sites that continue the metal's own stacking, and wasn't compared with others, such as mixed, clustered or misfitted ones. The clean slab was relaxed in each semilocal method, also from one random shake, which found nothing lower by over 0.02 eV. No other reconstruction was tried, whatever the real face does.", "method": {"r²SCAN+rVV10": "Plane-wave PAW in the DFT code, with a cutoff of 450 eV (the middle of a smooth one), 3 × 3 k-points centred on Γ, Gaussian smearing of 0.15 eV extrapolated to zero, and a dipole correction. Sites and saddles were run without spin, unless a test of each found a lower magnetic state. Each site and saddle is converged to 0.03 eV/Å on DFT's own forces, and each saddle's DFT curvature along its path is negative or nearly zero, unless a doubt says otherwise. Forces had an SCF tolerance of 1e-6 eV an atom, which is looser than the default. Each energy had the default, and the program's search for lower electronic states.", "PBEsol": "Converged in the same way at its own lattice constant (-0.2%), with a cutoff of 420 eV. Its points began at r²SCAN+rVV10's, and it had no search of its own for other sites or paths.", "RPBE": "Converged in the same way at its own lattice constant (+1.1%), with a cutoff of 420 eV. Its points began at r²SCAN+rVV10's, and it had no search of its own for other sites or paths.", "search": "The learned potential PET-MAD-S v1.6.0 and then PET-OMat-S v1.0.0, corrected to this case's 12 r²SCAN+rVV10 points, proposed the structures. From 6 unlike places it found 1 site and traced 2 paths between sites, and 2 exchanges with one surface atom, of which DFT followed the lowest if it came within about 0.6 eV of the hops. Every energy here is DFT's, but which sites a saddle joins, and the stability of each point in other directions, rest on that corrected potential. An exchange that DFT didn't follow can still end far below the adatom's lowest site.", "left_out": "The energies have no zero-point or thermal part, and no spin–orbit coupling. The cell is neutral, and the surface has no defects but those named."}, "known_errors": ["No measurement on a strained, capped, alloyed or partly covered metal was compared. Against 87 measured barriers on flat faces, mostly of metals, r²SCAN+rVV10's median error is 26% (0.08 eV), more often too high than too low, which misses our mark of 20%. Between cases that share an adatom or a substrate and differ by over 0.1 eV, it has the right order in 169 of 186 pairs, with a mean error of 47% of the mean difference. The measurements have errors too, and those of different laboratories sometimes differ severalfold. On the 67 that all three have, the median errors are 25% in r²SCAN+rVV10, 26% in PBEsol and 19% in RPBE.", "Against 26 measured adsorption energies of metal atoms, nearly all on metals, r²SCAN+rVV10's median error is 26% (0.53 eV; always guessing the measured median gives 15%), and it binds too strongly in 21. That misses our mark of 10%.", "A harder search from other starts, begun on another potential, was made for 24 random cases of this sort. It changed none of 31 barriers by over 0.03 eV, and 2 more had a value in only one of the searches. Rearranged structures are only met by chance, and it met one over 0.1 eV below the usual search's lowest in 1 of those cases. In one its lowest site was 1.6 eV (20%) higher.", "In 15 random cases on flat metals, two more layers with a finer k-mesh and more vacuum changed barriers by a mean of 0.01 eV (2% of their mean size) and at most 0.03 eV, and adsorption energies by a mean of 0.04 eV (1% or less of their mean size) and at most 0.14 eV. In 1 case the larger cell gave no barrier. In one more the two cells' lowest sites were unlike structures, 2.8 eV apart.", "In 11 random cases on flat metals, a wider cell changed barriers by a mean of 0.01 eV (3% of their mean size) and at most 0.07 eV, and adsorption energies by a mean of 0.04 eV (1% of their mean size) and at most 0.11 eV. In one more the two cells' lowest sites were unlike structures, 1.1 eV apart."], "meanings": "An adsorption energy is from the clean slab and the free atom, and is negative where the atom binds. A barrier for hopping is the highest saddle on the lowest route that was found from the adatom's lowest site to a copy of it, less that site's energy. A structure counts as rearranged, and not as a site, if an atom of the slab has left its place, or if the adatom lies over 2 Å below where it would touch the slab from above (by covalent radii).", "energies_eV": {"barrier for hopping, in the easiest direction": {"r²SCAN+rVV10": 0.247, "PBEsol": 0.262, "RPBE": 0.213}, "adsorption energy": {"r²SCAN+rVV10": -3.785, "PBEsol": -3.752, "RPBE": -3.019}}, "agreement_between_methods": ["The barrier for hopping spans 0.049 eV among these 3 methods, or 20% of their mean size.", "The adsorption energy spans 0.766 eV among these 3 methods, or 22% of their mean size.", "They agree on the sign of each energy that more than one of them gives."], "rates_per_second": {"about": "At 25, 100, 250 and 400 °C, for crossing one copy of that saddle from the site that its barrier counts from, by transition-state theory with no tunnelling or recrossing. Every method takes r²SCAN+rVV10's prefactors, which treat the adatom alone, on a held slab, as a quantum harmonic oscillator. The prefactors haven't been checked against measurements, and an error of 0.1 eV in a barrier changes a rate 49-fold at 25 °C and 5.6-fold at 400 °C.", "hopping, in the easiest direction": {"prefactor": "1.1e12, 1.1e12, 1.1e12, 1.1e12 (from vibrations of 1.0, 3.1 and 5.2 THz at the site, and 2.9 and 5.3 THz across the saddle)", "r²SCAN+rVV10": "7.3e7, 5.1e8, 4.6e9, 1.6e10", "PBEsol": "4.1e7, 3.2e8, 3.3e9, 1.2e10", "RPBE": "2.8e8, 1.5e9, 9.7e9, 2.8e10", "fastest_over_slowest": "6.7, 4.6, 3, 2.3"}}, "routes_in_r²SCAN+rVV10": {"barrier for hopping, in the easiest direction": "Routes of this height span the whole plane. On the corrected potential one of them has 1 move, of 2.7 Å, and advances by (-2.7, 0.0) Å."}, "sites_and_saddles_in_r²SCAN+rVV10": {"lowest site": {"place": "a long bridge (the lattice's own site)", "nearest_neighbours_A": "2 Nb at 2.57, 1 Nb at 2.95, 1 Nb at 2.96", "height_over_the_clean_slab's_outermost_atom_A": 2.0, "most_displaced_atom_of_the_slab": "Nb, by 0.05 Å", "adatom's_Bader_charge_e": -0.45, "adatom's_Hirshfeld_moment_muB": 0.0, "change_in_the_work_function_eV": -0.19, "atoms_around_the_adatom_A": "Cu 0.00 0.00 0.00; Nb -0.93 -1.32 -2.01; Nb 0.94 1.31 -2.01; Nb -1.80 1.27 -1.96; Nb 1.81 -1.28 -1.96; W 0.01 0.00 -4.26"}, "saddle of the hop": {"energy_over_the_lowest_site_eV": 0.247, "place": "a short bridge", "nearest_neighbours_A": "2 Nb at 2.54", "height_over_the_clean_slab's_outermost_atom_A": 2.09, "most_displaced_atom_of_the_slab": "Nb, by 0.06 Å", "adatom's_Bader_charge_e": -0.42, "adatom's_Hirshfeld_moment_muB": 0.0, "change_in_the_work_function_eV": -0.21, "adatom's_rough_share_of_the_motion_along_the_path": 0.98, "atoms_around_the_adatom_A": "Cu 0.00 0.00 0.00; Nb 0.48 -1.32 -2.11; Nb -0.48 1.32 -2.11; Nb 2.26 1.27 -2.03; Nb -2.26 -1.27 -2.04; Nb 3.21 -1.30 -2.07; Nb -3.21 1.30 -2.07"}}, "clean_surface": {"work_function_eV": {"r²SCAN+rVV10": 4.7, "PBEsol": 4.6, "RPBE": 4.36}, "top_layer's_d_band_centre_from_the_Fermi_level_eV": {"r²SCAN+rVV10": {"Nb": 0.77}}}, "free_atom": {"moment_muB": {"r²SCAN+rVV10": 1.0, "PBEsol": 1.0, "RPBE": 1.0}}, "run_times": ["r²SCAN+rVV10 relaxation of a bulk metal in the DFT code (1 atoms): 9 s on 8 vCPUs (AMD EPYC).", "r²SCAN+rVV10 relaxation of a clean slab (64 atoms): 534 s on 16 vCPUs (AMD EPYC).", "search for sites and paths on the learned potential PET-MAD-S v1.6.0 (65 atoms): 95 s on 8 vCPUs (Intel Xeon).", "r²SCAN+rVV10 single points that steer the search in the DFT code, 2 runs (65 atoms): 39 to 208 s each on 16 vCPUs (AMD EPYC).", "search for sites and paths on the learned potential PET-OMat-S v1.0.0, corrected to the DFT points so far, 2 runs (65 atoms): 121 to 197 s each on 8 vCPUs (AMD EPYC, Intel Xeon).", "r²SCAN+rVV10 points that settle a minimum, and its search for lower states, in the DFT code (65 atoms): 520 s on 16 vCPUs (AMD EPYC).", "r²SCAN+rVV10 points that settle a saddle, and its search for lower states, in the DFT code (65 atoms): 863 s on 16 vCPUs (Intel Xeon).", "r²SCAN+rVV10 single point of a clean slab, with the search for lower states, in the DFT code (64 atoms): 1,293 s on 16 vCPUs (Intel Xeon).", "r²SCAN+rVV10 states of a free atom in the DFT code (1 atoms): 31 s on 8 vCPUs (AMD EPYC).", "r²SCAN+rVV10 single points for the adatom's vibrations in the DFT code, 2 runs (65 atoms): 196 to 308 s each on 16 vCPUs (AMD EPYC, Intel Xeon).", "PBEsol relaxation of a bulk metal in the DFT code (1 atoms): 8 s on 8 vCPUs (AMD EPYC).", "PBEsol relaxation of a clean slab, 2 runs (64 atoms): 19 to 190 s each on 16 vCPUs (AMD EPYC).", "PBEsol single point of a clean slab, with the search for lower states, in the DFT code (64 atoms): 355 s on 16 vCPUs (Intel Xeon).", "PBEsol states of a free atom in the DFT code (1 atoms): 11 s on 8 vCPUs (AMD EPYC).", "PBEsol points that settle a minimum, and its search for lower states, in the DFT code (65 atoms): 218 s on 16 vCPUs (AMD EPYC).", "PBEsol points that settle a saddle, and its search for lower states, in the DFT code (65 atoms): 502 s on 16 vCPUs (Intel Xeon).", "RPBE relaxation of a bulk metal in the DFT code (1 atoms): 7 s on 8 vCPUs (AMD EPYC).", "RPBE relaxation of a clean slab, 2 runs (64 atoms): 19 to 209 s each on 16 vCPUs (AMD EPYC).", "RPBE single point of a clean slab, with the search for lower states, in the DFT code (64 atoms): 625 s on 16 vCPUs (Intel Xeon).", "RPBE states of a free atom in the DFT code (1 atoms): 11 s on 8 vCPUs (AMD EPYC).", "RPBE points that settle a minimum, and its search for lower states, in the DFT code (65 atoms): 220 s on 16 vCPUs (AMD EPYC).", "RPBE points that settle a saddle, and its search for lower states, in the DFT code (65 atoms): 560 s on 16 vCPUs (Intel Xeon)."]}